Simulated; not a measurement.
{"material": "ZrO2 with Y on 12.5% of the cation sites, Ce on 6.25% of the cation sites and compensating vacancies on 3.12% of the O sites, stress-free", "series": ["Fluorite oxides with 4 Y on cation sites, 2 Ce on cation sites and 2 anion vacancies, in a cell of 32 formula units, stress-free: the host changes", "ZrO2 with 4 X on cation sites, 2 Ce on cation sites and 2 anion vacancies, in a cell of 32 formula units, stress-free: the element X changes", "ZrO2 with 4 Y on cation sites, 2 X on cation sites and 2 anion vacancies, in a cell of 32 formula units, stress-free: the element X changes", "ZrO2 with 2n Y on cation sites, n Ce on cation sites and n anion vacancies, in a cell of 32 formula units, stress-free: the number n changes"], "method": "Plane-wave PAW DFT in our DFT code, with static nuclei, in a neutral periodic cell of 32 formula units, Zr26Y4Ce2O62. Structures were searched with the learned potential PET-MAD, which also proposed the steps, and relaxed on r²SCAN+rVV10's forces at the k-point (¼, ¼, ¼). Values in r²SCAN, PBEsol and LDA are each relaxed again in that functional, on its own lattice, and HSE06's are single points on the r²SCAN+rVV10 structures. Energies, gaps and charges are taken on four k-points that include Γ, after a search for lower electronic states, which also tries spin in the main method, and in the others if the gap is narrow. A gap is between the last filled and the first empty level there, a defect's included. The smooth cutoff is centred at 570 eV, or 510 eV in HSE06. The cell's edges are free and its angles held. The polar phase's long axis is a, its polar and spacer layers alternate along b, and its polar axis is c. Space groups are those of the pure oxides. The starting state was tested for a plateau by relaxing its atoms further, towards 0.001 eV/Å, and then its cell if they moved, and any fall of over 0.5 meV per formula unit was kept. The reversed states and any minimum on a route weren't tested so. The cations are in one fixed quasi-random arrangement. Coordinations are Hoppe's effective ones, with their weighted bond lengths. The dopants' and vacancies' sites aren't searched again in the reversed state, so it can differ in energy. Uniform reversal is a climbing elastic band on which the rows of anions along c are held in step, as is the ions' net shift along a and b. The atoms are otherwise free. A barrier is its top over the starting state. That top wasn't tested for a second unstable direction, so a lower way may lie beside it. The polarisation is half the charge that a reversal moves along c, by Berry phases. Those phases, and the images' and the reversed state's energies, are at (¼, ¼, ¼). The steepest slope is the field along c at which the band's own path would run downhill throughout. Nothing is relaxed in a field, so it only estimates the intrinsic coercive field. Real films switch by nuclei and moving walls, at lower fields. The free path holds no atoms, and its barrier depends on the cell's size. It was searched with PET-MAD, on which its way between the saddles rests. The other methods have only the saddle that is highest in the main one.", "known_errors": ["The checks against measurements give mean differences, for r²SCAN+rVV10 unless another method is named. Our marks were set beforehand. A value's is in brackets, and changes between compositions or stresses have to be within 50% of their size, with 80% going the right way.", "The polarisation by the tetragonal route, against spontaneous ones inferred from Y-doped HfO2 films: 12% off on 3 values (mark 20%). This met our marks.", "That polarisation, against √3 times the remanent one of (111) HfO2 films with Ce, Y or Zr: 2.1 times as large on 5 values (mark 20%); the changes are 46% off; 2 of 2 go the right way. This missed our marks. A remanent value counts only the part of a film that is polar and switches.", "The steepest slope of a uniform reversal's energy against its polarisation, on the route where it's least, against the coercive fields along c of (111) HfO2 films with Ce, Y or Zr: 7.7 times as large on 5 values (mark 50%). This missed our marks. Films switch by nuclei and moving walls.", "Barriers have no measured values. Other dopants weren't checked, nor the effects of vacancies or strain.", "VASP's r²SCAN+rVV10 differs by 4% on 22 barriers (of 74 meV per formula unit on average).", "In undoped crystals, on 24 barriers (of 106 meV per formula unit on average), the differences from the RPA are 5% for r²SCAN+rVV10, 7% for r²SCAN, 5% for PBEsol, 9% for LDA and 12% for HSE06.", "The free path is searched twice, the second time harder, and the lower sound one is kept. ", "Our DFT code warns that the Berry phases' mesh is coarse, but 2×2×4 k-points changed 15 polarisations by 0.3% at most.", "Another quasi-random arrangement of the dopants changed 48 uniform barriers by 11% on average, and 37 meV per formula unit at most."], "doubts": ["Some of these results are doubtful; see the notes after them."], "starting_state": {"r²SCAN+rVV10": {"a_b_c_A": [5.263, 5.147, 5.143], "volume_per_cation_site_A3": 34.83, "by_element": {"Y": {"coordination": 6.7, "bond_A": 2.279, "bader_charge_e": 2.25}, "Zr": {"coordination": 6.5, "bond_A": 2.144, "bader_charge_e": 2.68}, "Ce": {"coordination": 7.5, "bond_A": 2.319, "bader_charge_e": 2.4}, "O": {"coordination": 3.4, "bond_A": 2.165, "bader_charge_e": -1.35}}, "mean_anion_shifts_from_fluorite_A": {"tetragonal_along_a": 0.273, "polar_along_c": 0.206, "antipolar_along_c": 0.196}}, "gap_eV": {"r²SCAN+rVV10": 2.13, "HSE06": 3.58}}, "uniform_reversal": {"by the tetragonal structure": {"motion": "The threefold oxygens go back through their fluorite sites, and the same layers end polar.", "barrier_meV_per_formula_unit": {"r²SCAN+rVV10": 7.8, "r²SCAN": 11.1, "PBEsol": 7.3, "HSE06": 9.3}, "polarisation_uC_per_cm2": {"r²SCAN+rVV10": 29.5, "r²SCAN": 29.2, "PBEsol": 30.2}, "steepest_slope_as_a_field_there_and_back_MV_per_cm": {"r²SCAN+rVV10": [6.8, 8.6], "r²SCAN": [6.6, 7.5], "PBEsol": [6.6, 8.2]}, "reversed_state's_energy_meV_per_formula_unit": {"r²SCAN+rVV10": 5.8, "r²SCAN": 4.9, "PBEsol": 5.5}, "r²SCAN+rVV10": {"tetragonal_minimum": "yes", "note": "A structure on the way lies below both polar states, so they're only metastable against it.", "anions'_mean_travel_against_the_cations_A": 0.333, "effective_charge_of_an_anion_over_that_travel_e": -1.99, "images": {"charge_switched_uC_per_cm2": [0.0, 3.9, 7.8, 11.3, 17.5, 23.2, 28.6, 34.4, 40.0, 45.4, 50.8, 54.9, 59.1], "energy_meV_per_formula_unit": [0.0, 2.5, 6.4, 7.8, 2.3, -8.1, -13.5, -9.0, -0.9, 5.2, 7.5, 6.9, 5.8], "largest_force_left_eV_per_A": 0.05}}, "top": {"r²SCAN+rVV10": {"a_b_c_A": [5.239, 5.15, 5.143], "volume_per_cation_site_A3": 34.69, "by_element": {"Y": {"coordination": 7.0, "bond_A": 2.292, "bader_charge_e": 2.25}, "Zr": {"coordination": 6.5, "bond_A": 2.144, "bader_charge_e": 2.69}, "Ce": {"coordination": 7.7, "bond_A": 2.319, "bader_charge_e": 2.41}, "O": {"coordination": 3.4, "bond_A": 2.167, "bader_charge_e": -1.35}}, "mean_anion_shifts_from_fluorite_A": {"tetragonal_along_a": 0.229, "polar_along_c": 0.135, "antipolar_along_c": 0.118}}, "gap_eV": {"r²SCAN+rVV10": 2.17, "HSE06": 3.61}}}, "with the layers changing roles": {"motion": "The spacer layers turn polar as the polar ones turn into spacers. Halfway is the Pbcn structure, or the tetragonal one where the antipolar shift vanishes.", "no_band_to_a_reversed_state": "In r²SCAN+rVV10 the reversed state relaxed to a structure nearer to the tetragonal phase. It ended 0.20 Å rms from the pure tetragonal phase, with 1 atom over 0.7 Å from its sites, and 13% of the way to the polar phase."}, "across the cation planes": {"motion": "The threefold oxygens go on through a plane of cations, by the Pbcm structure. That moves charge the opposite way to the other two routes.", "no_band_to_a_reversed_state": "In r²SCAN+rVV10 the reversed state relaxed to a structure nearer to the tetragonal phase. It ended 0.18 Å rms from the pure tetragonal phase, with 0 atoms over 0.7 Å from its sites, and 13% of the way to the polar phase."}}, "lowest_free_path_found": {"search": "PET-MAD relaxed 6 paths, towards 1 reversed state. The one that was kept, by its r²SCAN+rVV10 top, began as the route by the tetragonal structure, taken as a moving front. It has 2 high summits in PET-MAD, of which r²SCAN+rVV10 refined 1.", "barrier_meV_per_formula_unit": {"r²SCAN+rVV10": 8.3, "HSE06": 8.1}, "PET-MAD": {"deepest_well_on_the_way_under_both_polar_states_meV_per_formula_unit": 4}, "r²SCAN+rVV10": {"barrier_eV_per_cell": 0.27, "barrier_over_the_lowest_uniform_one": 1.06, "rows_of_oxygen_at_the_top": {"under a fifth of the way": 0, "on their way": 1, "over four fifths of the way": 7}}, "top": {"r²SCAN+rVV10": {"a_b_c_A": [5.26, 5.143, 5.156], "volume_per_cation_site_A3": 34.87, "by_element": {"Y": {"coordination": 7.0, "bond_A": 2.297, "bader_charge_e": 2.25}, "Zr": {"coordination": 6.5, "bond_A": 2.141, "bader_charge_e": 2.68}, "Ce": {"coordination": 7.5, "bond_A": 2.321, "bader_charge_e": 2.4}, "O": {"coordination": 3.4, "bond_A": 2.164, "bader_charge_e": -1.35}}, "mean_anion_shifts_from_fluorite_A": {"tetragonal_along_a": 0.224, "polar_along_c": -0.096, "antipolar_along_c": -0.088}}, "gap_eV": {"r²SCAN+rVV10": 2.11, "HSE06": 3.57}}}, "changes": {"from": "ZrO2, stress-free", "the barrier to uniform reversal by the tetragonal structure, in meV per formula unit": {"r²SCAN+rVV10": -34.4, "r²SCAN": -29.7, "PBEsol": -34.2, "HSE06": -31.8, "methods_agree_on_the_sign": "yes among these, but the polar phase isn't kept in LDA"}, "the barrier on the lowest free path found, in meV per formula unit": {"r²SCAN+rVV10": -33.9, "HSE06": -32.8, "methods_agree_on_the_sign": "yes among these, but the polar phase isn't kept in LDA, and there is no value in r²SCAN and PBEsol", "note": "The two paths differ in kind, as only one has its rows in step at its top."}, "the polarisation that reverses by the tetragonal structure, in μC/cm²": {"r²SCAN+rVV10": -24.2, "r²SCAN": -22.5, "PBEsol": -24.3, "methods_agree_on_the_sign": "yes among these, but the polar phase isn't kept in LDA"}}, "r²SCAN+rVV10_structure_at_the_top_by_the_tetragonal_structure": {"cell_A": [[10.478, 0.0, 0.0], [0.0, 10.3, 0.0], [0.0, 0.0, 10.286]], "fractional_positions": {"Y": "0.0003 0.9993 0.0080; 0.4948 0.5089 0.5048; 0.4940 0.7480 0.7581; 0.7507 0.5002 0.2576", "Zr": "0.0073 0.0063 0.5001; 0.9933 0.2484 0.2539; 0.9820 0.2455 0.7499; 0.0087 0.5024 0.0026; 0.0049 0.5090 0.5002; 0.9923 0.7476 0.2545; 0.9878 0.7511 0.7514; 0.2436 0.9958 0.2532; 0.2343 0.0107 0.7518; 0.2360 0.2429 0.0099; 0.2546 0.2424 0.4995; 0.2329 0.5158 0.7460; 0.2579 0.7482 0.0008; 0.2586 0.7512 0.5063; 0.5098 0.9978 0.0101; 0.5024 0.0019 0.5049; 0.4908 0.2331 0.7555; 0.5162 0.5175 0.0094; 0.4972 0.7463 0.2579; 0.7438 0.9955 0.2611; 0.7381 0.0034 0.7565; 0.7641 0.2445 0.0161; 0.7575 0.2410 0.4946; 0.7533 0.5076 0.7634; 0.7625 0.7450 0.0025; 0.7554 0.7380 0.5054", "Ce": "0.2489 0.5004 0.2521; 0.4988 0.2468 0.2481", "O": "0.1398 0.1282 0.1389; 0.1090 0.1381 0.3844; 0.1378 0.1426 0.6312; 0.1008 0.1459 0.8790; 0.1095 0.3709 0.1382; 0.1428 0.3853 0.4065; 0.0808 0.3972 0.6563; 0.1700 0.3964 0.9004; 0.1407 0.6277 0.1173; 0.1111 0.6359 0.3765; 0.1314 0.6419 0.6213; 0.1101 0.6364 0.8715; 0.0961 0.8815 0.1628; 0.1645 0.8990 0.4133; 0.0774 0.9031 0.6601; 0.1662 0.8922 0.9010; 0.3829 0.1086 0.1230; 0.3562 0.1181 0.3780; 0.3853 0.1196 0.6221; 0.3518 0.1466 0.8709; 0.3716 0.3690 0.0980; 0.3829 0.3664 0.3859; 0.3595 0.3677 0.6649; 0.3996 0.6210 0.1333; 0.3622 0.6302 0.3821; 0.3718 0.6241 0.6340; 0.3618 0.6013 0.8891; 0.3375 0.8526 0.1579; 0.4131 0.8655 0.4018; 0.3308 0.8731 0.6494; 0.4077 0.8653 0.9132; 0.6473 0.1255 0.1320; 0.6133 0.1203 0.3843; 0.6352 0.1593 0.6370; 0.6009 0.1286 0.8871; 0.6240 0.3784 0.1095; 0.6400 0.3709 0.4034; 0.5950 0.3894 0.8362; 0.6375 0.6375 0.1281; 0.6145 0.6386 0.3805; 0.6433 0.6151 0.6323; 0.6276 0.6309 0.8870; 0.5877 0.8943 0.1629; 0.6653 0.8862 0.4104; 0.5855 0.9123 0.6583; 0.6627 0.8905 0.9093; 0.8838 0.1290 0.1362; 0.8637 0.1152 0.3797; 0.8867 0.1148 0.6294; 0.8491 0.1250 0.8780; 0.8716 0.3702 0.1291; 0.8989 0.3647 0.3910; 0.8169 0.3618 0.6417; 0.8927 0.3724 0.8836; 0.8987 0.6226 0.1312; 0.8673 0.6206 0.3920; 0.8909 0.6128 0.6400; 0.8666 0.6137 0.8884; 0.8410 0.8642 0.1511; 0.9127 0.8627 0.4022; 0.8270 0.8548 0.6551; 0.9033 0.8542 0.8951"}}, "notes_on_the_results": {"doubts": ["The cell that is listed as the polar phase is strongly distorted, and lies 38% of the way to the tetragonal phase. The other energies count from it.", "In LDA, the polar phase distorted past our own limits for counting it as that phase, or changed its variant. It ended 0.33 Å rms from the pure polar phase, with 7 atoms over 0.7 Å from its sites, and 45% of the way to the tetragonal phase.", "On the route by the tetragonal structure, in r²SCAN+rVV10, r²SCAN and PBEsol, an atom ends on another site than its own, as when it fills a vacancy. That hop is part of the route's energies and of the charge that it moves.", "In r²SCAN+rVV10 the band by the tetragonal structure passes through a structure 14 meV per formula unit below both polar states. The barrier that is given counts from the start, and the climb out of that structure is larger.", "In r²SCAN and PBEsol no saddle was found near the free path's top, so it has no value there."]}, "run_times": ["tighter r²SCAN+rVV10 relaxations of the phases in our DFT code, 12 runs (94 atoms): 66 to 400 s each on 8 vCPUs (AMD EPYC, Intel Xeon).", "one route's r²SCAN+rVV10 relaxations and elastic bands in our DFT code, with starts and steps from PET-MAD, 3 runs (94 atoms): 508 to 1,107 s each on 8 vCPUs (Intel Xeon).", "a search for paths with PET-MAD, and its r²SCAN+rVV10 saddles in our DFT code, 2 runs (94 atoms): 276 to 478 s each on 16 vCPUs (Intel Xeon).", "r²SCAN+rVV10 single points in our DFT code, with a search for lower electronic states and Bader charges (94 atoms): 2,152 s on 8 vCPUs (Intel Xeon).", "the phases, bands and saddle relaxed again in r²SCAN, in our DFT code, with steps from PET-MAD (94 atoms): 1,146 s on 8 vCPUs (Intel Xeon).", "tighter r²SCAN relaxations of the phases in our DFT code (94 atoms): 230 s on 8 vCPUs (Intel Xeon).", "r²SCAN single points in our DFT code, with a search for lower electronic states (94 atoms): 822 s on 8 vCPUs (Intel Xeon).", "the phases, bands and saddle relaxed again in PBEsol, in our DFT code, with steps from PET-MAD (94 atoms): 903 s on 8 vCPUs (Intel Xeon).", "tighter PBEsol relaxations of the phases in our DFT code (94 atoms): 405 s on 8 vCPUs (Intel Xeon).", "PBEsol single points in our DFT code, with a search for lower electronic states (94 atoms): 474 s on 8 vCPUs (Intel Xeon).", "the phases, bands and saddle relaxed again in LDA, in our DFT code, with steps from PET-MAD (94 atoms): 518 s on 8 vCPUs (Intel Xeon).", "tighter LDA relaxations of the phases in our DFT code (94 atoms): 106 s on 8 vCPUs (Intel Xeon).", "LDA single points in our DFT code, with a search for lower electronic states (94 atoms): 117 s on 8 vCPUs (Intel Xeon).", "HSE06 single points in our DFT code, with a search for lower electronic states (94 atoms): 4,835 s on 16 vCPUs (Intel Xeon).", "r²SCAN+rVV10 single points in our DFT code, with a search for lower electronic states and Berry phases (94 atoms): 1,151 s on 8 vCPUs (Intel Xeon).", "r²SCAN single points in our DFT code, with a search for lower electronic states and Berry phases (94 atoms): 1,064 s on 8 vCPUs (Intel Xeon).", "PBEsol single points in our DFT code, with a search for lower electronic states and Berry phases (94 atoms): 719 s on 8 vCPUs (Intel Xeon).", "r²SCAN+rVV10 single points in our DFT code, with a search for lower electronic states, 2 runs (94 atoms): 365 to 392 s each on 8 vCPUs (Intel Xeon)."]}